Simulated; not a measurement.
{"formula": "Tl3Co(NO2)6", "space_group": "Fm-3", "property": "lattice thermal conductivity", "of": {"temperature_K": 600}, "method": {"name": "the phonons' Boltzmann equation with three-phonon, four-phonon and isotope scattering, and wave-like tunnelling between branches, on forces from r²SCAN+U", "program": "The DFT code, phono3py 4.13 and FourPhonon 1.3, with our own scripts for the force constants", "known_error": "In our tests near 300 K, some in PBEsol, crystals that were too anharmonic for this method or had imaginary modes came out at 0.3 to 4 times the measured value."}, "notes": ["The crystal is taken as perfectly ordered, and any mixing of its elements on one kind of site, as in a solid solution, would usually lower the conductivity, and greatly if their masses differ widely.", "An element's sites are numbered in the order in which the structure lists them.", "Wavevectors q are in the reciprocal axes of the conventional cell.", "The vibrations are calculated without spin–orbit coupling, which can shift them with such heavy atoms.", "The remaining notes are on the crystal's structure and ground state.", "In a compound of low-spin Fe, Co or Ni without moments, the gap in r²SCAN+U can be too wide as well as too narrow.", "With spin–orbit coupling a gap in r²SCAN+U is usually too narrow, so it needn't be nearer the real one than the gap without."], "caution": "Some of these results are doubtful; see the notes after them.", "values": {"conductivity_W_per_m_K": null}, "structure": {"cell": {"a": 10.713}, "sites": [["Tl", "4a", 0, 0, 0], ["Tl", "8c", 0.25, 0.25, 0.25], ["Co", "4b", 0.5, 0.5, 0.5], ["N", "24e", 0.3184, 0, 0], ["O", "48h", 0, 0.0999, 0.2607]], "relaxed_in": "r²SCAN+U (U = 2.3 eV on Co)", "starting_structure": "a calculated one from the Materials Cloud three-dimensional crystals database, as copied in the data set Massive Atomic Diversity"}, "ground_state": {"method": "r²SCAN+U", "program": "dft", "energy_above_hull_meV_per_atom": 97, "magnetic_order": "none"}, "notes_on_the_results": {"notes": ["The conductivity isn't settled, since at 600 K the calculated widths of its phonons are on average 61.2% of their frequencies, counting none as over 100%, and we trust this perturbation theory only up to 8%. Without four-phonon scattering, whose calculated rates are unsure once they are so high, the mean width would be 15.5%. The fitted force constants give no imaginary phonon.", "The solution itself came to 1.18 W/(m K), as a mean over directions. That and the figures below may be far off, and count as no values. In our tests, crystals that were too anharmonic mostly came out at 0.4 to 0.9 times their measured conductivities, but CuI at 4 times. The force constants were fitted to the forces in 48 randomly displaced supercells, with Born charges found by perturbation theory with r²SCAN+U.", "The heat capacity is 2.51 MJ/(m³ K). In displacements as large as classical thermal motion's, the cubic forces are 19% of the harmonic ones. The strongest bonds set that figure, which says little of a loosely held atom. Over all the modes, most of which carry little heat, the phonons' widths are on average 61.2% of their frequencies, and would be 15.5% without four-phonon scattering. Four-phonon collisions make 69% of the scattering of those that carry the heat.", "Half of the heat is carried by phonons below 34 cm⁻¹, and nine tenths below 264, in a spectrum that reaches 1427 and whose widest gap runs from 842 to 1329. Half is carried by free paths of over 0.21 nm, in modes that hold 1.4% of the heat capacity. Half is carried by phonons that are faster than 1.2 km/s, and half by those that live longer than 0.21 ps. These medians follow whichever modes still carry the heat, so more scattering can raise them.", "By frequency, in steps of 50 cm⁻¹ from zero, the shares of the heat are 65, 16, 1, 3, 0 and 11%, with 4% above 300. By branch, counted from the lowest at each wavevector, the first 6 carry 20, 22, 2, 0, 2 and 6%, and the other 60 together 47%.", "These are the 8 modes with the largest shares of the heat on this mesh of 343 wavevectors, each with its number of equivalent wavevectors, its frequency, speed and lifetime, and their joint share: branch 1 at q = (1/7, 1/7, 1/7), ×8, 13 cm⁻¹, 1.4 km/s, 2.2 ps, 12.3%; branch 2 at q = (1/7, 1/7, 1/7), ×8, 13 cm⁻¹, 1.4 km/s, 2.2 ps, 12.3%; branch 2 at q = (2/7, 0, 0), ×6, 9 cm⁻¹, 1.1 km/s, 3.0 ps, 7.4%; branch 1 at q = (2/7, 0, 0), ×6, 9 cm⁻¹, 0.96 km/s, 1.9 ps, 3.4%; branch 1 at q = (3/7, 1/7, 1/7), ×24, 17 cm⁻¹, 1.1 km/s, 0.34 ps, 2.3%; branch 9 at q = (5/7, 3/7, 1/7), ×24, 54 cm⁻¹, 1.8 km/s, 0.10 ps, 1.6%; branch 15 at q = (3/7, 1/7, 1/7), ×24, 85 cm⁻¹, 1.4 km/s, 0.16 ps, 1.6%; branch 9 at q = (3/7, 1/7, 1/7), ×24, 51 cm⁻¹, 1.2 km/s, 0.22 ps, 1.5%. The modes nearest Γ also stand for the longer waves that the mesh misses, so their shares, and those of the lowest frequencies, depend on the mesh. The four-phonon rates are sampled at random, so the lifetime and share of a mode that is scattered mostly that way can be far off.", "It would be 10% higher without four-phonon scattering, the same with one isotope of each element, and the same by relaxation times. Tunnelling between modes gives 98% of it, or 1.2 W/(m K), which is left out of the shares of the heat above. In grains of 100 nm, whose walls scatter every phonon, it is 1.18 W/(m K), or 100% as much. That includes 1.2 W/(m K) of tunnelling, which was calculated again with the walls' scattering added to the modes' widths. Of the heat in those grains, tunnelling aside, half is carried below 35 cm⁻¹ and nine tenths below 264, and the lowest three branches carry 44%. Tunnelling isn't calculated again for the mean values without four-phonon scattering and with one isotope of each element, but is held at 1.2 W/(m K).", "By the fitted force constants, the lowest optical mode at Γ is 25 cm⁻¹, with 100% of its kinetic energy on Tl (100% on Tl2); and the lowest mode of the waves that double the cell, at X, is 14 cm⁻¹, moving the atoms mostly across the wavevector, with 97% of its kinetic energy on Tl (97% on Tl2). Under 40 cm⁻¹ the fit can be off by tens of cm⁻¹, and can hide a weak instability. A mode can be low because its atoms are heavy, so these shares needn't show which atom is held most loosely.", "At 600 K its phonons are strongly damped. Heat then also shifts their frequencies, which is left out, and can change the value by a third or more. The widths and the four-phonon share may be too high, and the conductivity too low, since the crystal has stiff bonds, with phonons up to 1427 cm⁻¹, and where such bonds swing, as in a molecular ion, this method can overstate four-phonon scattering.", "A separate calculation of its harmonic spectrum, by frozen waves, found no imaginary mode at its own wavevectors."]}, "run_times": {"this_property": ["Drawing of randomly displaced supercells: 2 s on 4 vCPUs (AMD EPYC).", "r²SCAN+U single point, 52 runs: from 10 s (66 atoms, 9 k-points) to 40 s (110 atoms, 12 k-points) on 16 vCPUs, summing to 19 min.", "r²SCAN+U DFPT permittivity and Born charges with their ground state (22 atoms, 4×4×4 k-mesh, further k-points of its own for the field's response): 39 s on 16 vCPUs (AMD EPYC).", "phono3py and FourPhonon, phonon Boltzmann transport with three-phonon scattering and randomly sampled four-phonon processes, after a fit of force constants to given forces (22 atoms, 343 three-phonon q-points): 84 s on 16 vCPUs (AMD EPYC).", "Together these used 5.5 vCPU-hours."]}}